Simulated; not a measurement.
{"formula": "Ca3Au8Bi", "space_group": "R3m", "property": "orbital make-up of the electronic states", "method": {"name": "r²SCAN, with Löwdin's projections of the states", "program": "our DFT code", "known_error": "In our tests on 61 crystals, our DFT code and VASP agreed within 0.05 eV on a centre and 1 point on a share nine times in ten, but another choice of orbitals often changes a share by 10 to 60% of itself, and typically moves a centre by 0.1 eV, or by 0.3 for an early metal's d and 0.7 for a metal's p."}, "notes": ["Our DFT code projects the states on free atoms' orbitals, made orthogonal by Löwdin's method, and our own script averages over energy, so counts and shares are approximate.", "A shell's centre is the mean energy of the middle 80% of its filled states, over all its element's atoms, and its marks are the means around their 10% and 90% points. Its count includes its share of the bonds, so a formally empty shell has one too.", "Energies are from the Fermi level, and states are counted down to −12 eV, or −17 for Bi 6s and Bi 6p. A shell may have gaps between its marks, so its centre is a mean and needn't be a level. Weight in a distant band can pull a mark far out, and the centre too.", "Densities of states are of both spins, and are converged to about 5%, except beside narrow peaks and in dips. Those at the Fermi level are averaged over about 0.1 eV, so beside a steep edge they take in its tail.", "The empty d shell of Ca is projected on for the shares, and not for the counts.", "The d shell of Ca is wide enough to take in part of the neighbours' states, so its weight at the Fermi level can be too high.", "These states are calculated without spin–orbit coupling, which would split Au 5d and Bi 6p."], "caution": "Some of these results are doubtful; see the notes after them.", "values": {"filled_shells": {"Au 5d": {"electrons_per_atom": 9.8, "centre_eV": -4.68, "lower_mark_eV": -6.3, "upper_mark_eV": -3.0}, "Bi 6s": {"electrons_per_atom": 1.9, "centre_eV": -10.88, "lower_mark_eV": -11.5, "upper_mark_eV": -5.0}, "Bi 6p": {"electrons_per_atom": 4.0, "centre_eV": -2.58, "lower_mark_eV": -6.0, "upper_mark_eV": -0.5}}, "states_at_the_fermi_level_per_eV_per_atom": 0.34, "mean_states_per_eV_per_atom_in_ranges_from_the_fermi_level": {"−1.5 to 0 eV": 0.38, "−0.3 to 0 eV": 0.32, "0 to 0.3 eV": 0.28, "0 to 1.5 eV": 0.39}, "shares_at_the_fermi_level_percent": {"Ca 3d": 18, "Au 5d": 16, "Bi 6p": 14, "Bi 6s": 1, "the rest": 51}, "states_at_the_fermi_level_per_eV_per_atom_of_its_element": {"Ca 3d": 0.25, "Au 5d": 0.081, "Bi 6s": 0.03, "Bi 6p": 0.59}}, "structure": {"cell": {"a": 5.609, "c": 28.168}, "sites": [["Ca", "3a", 0, 0, 0], ["Ca", "3a", 0, 0, 0.1291], ["Ca", "3a", 0, 0, 0.5135], ["Au", "3a", 0, 0, 0.3194], ["Au", "3a", 0, 0, 0.8184], ["Au", "9b", 0.1648, 0.8352, 0.4051], ["Au", "9b", 0.1687, 0.8313, 0.8989], ["Bi", "3a", 0, 0, 0.6341]], "relaxed_in": "r²SCAN", "starting_structure": "a calculated one from the Alexandria database"}, "ground_state": {"method": "r²SCAN", "program": "our DFT code", "energy_above_hull_meV_per_atom": 70, "magnetic_order": "none"}, "notes_on_the_results": {"notes": ["Within 1.5 eV of the Fermi level the density of states, per eV and atom and averaged over about 0.1 eV, is highest (0.60) at −1.25 eV. Within 1.5 eV of the Fermi level it is lowest (0.24) at −0.70 eV.", "The rest of the states lies in shells that aren't named, such as most elements' outer s, or in no orbital, as between the atoms. At the Fermi level it is so large that the named shells are a poor description. Most metals' empty p shells aren't projected on, so their neighbours' counts and shares take in part of that weight."]}, "run_times": {"this_property": ["Our DFT code, r²SCAN single point with density of states, 2 runs (12 atoms, 8×8×8 k-mesh, 14×14×14 k-mesh for the density of states): 2.1 to 2.8 min each on 16 vCPUs (Intel Xeon).", "Of these, the runs added for the analysis of the shells (methods run: r²SCAN) used 34 vCPU-minutes.", "Of these, the runs added for the analysis of the Fermi level (methods run: r²SCAN) used 45 vCPU-minutes.", "A calculation may also rest on runs that weren't added for it."]}}